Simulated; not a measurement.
{"formula": "Ba2RhPtIn4", "space_group": "Amm2", "property": "optical response and colour of a metal", "method": {"name": "r²SCAN", "program": "dft", "known_error": "In our tests on 21 metals, its reflectance near 633 nm missed the measured one by 4 percentage points in the median, but by 19 to 28 in copper, TiN and AuAl₂, and in an earlier test by 38 in VN."}, "notes": ["The spectrum is that of independent particles, without local fields or spin–orbit coupling. The free electrons' damping isn't calculated, but taken as 0.1 eV. The transitions between bands are smeared by 0.1 eV, and their lifetimes, which would smooth peaks and dips, are left out.", "A reflectance is a flat surface's at normal incidence, and the colour is that of its mirror reflection in daylight. They and ε are means over polarisations. The film is free-standing and has that mean ε, and the sunlight is AM1.5G. The sphere is far smaller than the wavelength, and a value for a range is a mean over photon energy.", "The lowest plasmon is taken as the first energy at which ε₁ rises through zero with an ε₂ under 2, or under 5 if that zero is sharp. The strongest peak of energy loss can lie far higher. Over 8 eV ε₁ often grazes zero, so the plasmon can be many eV wide, and another zero could have counted. Its energy hasn't been tested against measurement."], "structure": {"cell": {"a": 8.042, "b": 4.562, "c": 11.597}, "sites": [["Ba", "2a", 0, 0, 0], ["Ba", "2b", 0.5, 0, 0.0991], ["Rh", "2a", 0, 0, 0.2637], ["Pt", "2b", 0.5, 0, 0.8263], ["In", "4c", 0.1897, 0, 0.7157], ["In", "4c", 0.3029, 0, 0.3805]], "relaxed_in": "r²SCAN", "starting_structure": "a calculated one from the Open Quantum Materials Database"}, "values": {"unscreened_plasma_energy_of_free_electrons_eV": 3.71, "least_unscreened_plasma_energy_over_polarisations_eV": 3.36, "polarisation_of_plasmon_and_onset": "along a", "lowest_plasmon_eV": 10.53, "interband_onset_eV": null, "reflectance_percent": {"450 nm": 48, "550 nm": 48, "633 nm": 51, "650 nm": 52}, "permittivity_at_633_nm": {"ε1": -2.4, "ε2": 14}, "interband_ε2": {"0.5 eV": 47, "0.75 eV": 42, "1 eV": 27, "1.25 eV": 27, "1.5 eV": 18, "2 eV": 14, "3 eV": 11, "5 eV": 4.6}, "plasmonic_quality_−ε1/ε2_at_633_nm": 0.17, "colour_CIELAB": {"L*": 75, "a*": 3, "b*": 1, "C*": 3}, "sunlight_absorbed_by_an_opaque_piece_percent": 43, "daylight_through_a_10_nm_film_percent": 34, "width_of_hyperbolic_range_eV": 0.0, "absorption_of_a_small_sphere_in_water_um2_per_um3": {"400 to 700 nm": 20, "700 to 1350 nm": 6.9}, "mean_interband_ε2_from_800_to_2500_nm": 32}, "ground_state": {"method": "r²SCAN", "program": "dft", "energy_above_hull_meV_per_atom": 0, "magnetic_order": "none"}, "notes_on_the_results": {"notes": ["The free electrons' plasma energy is 3.71 eV (3.9 along a, 3.8 along b and 3.4 along c). The plasmon is given for light polarised along a, where the crystal conducts best. That polarisation's ε₁ first rises through zero at 2.01 eV, but with an ε₂ of 11 that is too damped to count as a plasmon. The lowest zero that is sharp, or has little loss, is the plasmon at 10.53 eV.", "For light polarised along a, the ε₂ of the transitions between bands is already over 1 at 0.3 eV, the lowest energy that is looked at, so no onset is given. A clear window, in which it stays under 1 just above the plasmon, is looked for only where the plasmon lies under 5 eV.", "At 633 nm, by axis, ε is −0.30 + 11i along a, −4.5 + 14i along b and −2.3 + 18i along c. Depending on the polarisation, it reflects 45% along a, 55% along b and 54% along c, a contrast of 10 points.", "The absorption of a small sphere of it in water has no strong, clear peak between 0.5 and 5 eV, but rises to 93 μm² per μm³ by 5 eV. The sphere's plasmon needs ε₁ near −3.5 and a small ε₂.", "From 5.29 eV to 6.30 eV, ε₁ is negative for one polarisation and positive for another, and that is the widest of several such stretches. But to count as hyperbolic it has to be larger in size than ε₂ in both, and no such range is 0.05 eV wide. Within that stretch it comes nearest at 5.48 eV, where ε is −1.4 + 4.6i along a, −1.4 + 4.9i along b and 0.50 + 4.3i along c."]}, "run_times": {"this_property": ["r²SCAN single point with independent-particle optics (8 atoms, 288 k-points, 79 empty bands, k·p interpolation between the k-points): 43 min on 4 vCPUs (AMD EPYC)."]}}